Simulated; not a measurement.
{"title": "AsH₂C(CH₃)₃(g) → AsHC(CH₃)₃* + H*, at the two atoms of one dimer (bare Ge and bare Ge) on otherwise Cl-covered Ge(001)-2×1", "sort": "dissociative adsorption", "process": "epitaxy on Ge from the vapour, or its doping, pretreatment or contamination", "equation": "AsH₂C(CH₃)₃(g) → AsHC(CH₃)₃* + H*", "surface": "Cl-covered Ge(001)-2×1: rows of dimers, eight to a cell. Each dangling bond bears Cl, except at the reacting site. The site is the two atoms of one dimer (Ge and Ge), which are bare. What it costs to uncover a site isn't counted. In the equation, * marks a group on the surface.", "molecules": ["tert-butylarsine"], "series": [{"series": "dissociative adsorption, as the cover of the other sites changes (reaction: AsH₂C(CH₃)₃(g) → AsHC(CH₃)₃* + H*; crystal: Ge; face: (001)-2×1; at the two atoms of one dimer (bare Ge and bare Ge))", "what_changes": "the cover of the other sites", "here": "Cl"}, {"series": "dissociative adsorption, as the crystal changes (reaction: AsH₂C(CH₃)₃(g) → AsHC(CH₃)₃* + H*; face: (001)-2×1; cover of the other sites: Cl; site: the two atoms of one dimer)", "what_changes": "the crystal", "here": "Ge, at the two atoms of one dimer (bare Ge and bare Ge)"}, {"series": "dissociative adsorption, as the reaction changes (crystal: Ge; face: (001)-2×1; cover of the other sites: Cl; at the two atoms of one dimer (bare Ge and bare Ge))", "what_changes": "the reaction", "here": "AsH₂C(CH₃)₃(g) → AsHC(CH₃)₃* + H*"}], "method": {"slab": "The slab has 7 atomic layers, and was built at the bulk's r²SCAN+rVV10 lattice constants. Its lowest two layers are held, as is the underside's ending of H. The top's reconstruction and cover were chosen, and weren't tested against others. For this record DFT relaxed all but the 64 held atoms of the slab's 158 (Ge₁₁₂H₃₂Cl₁₄), in a periodic cell of 16.00 by 16.00 Å at 90° (2.56 nm²) that is 27.5 Å high.", "dft": "Plane-wave PAW DFT in our DFT code, with a cutoff of 510 eV (around which the plane waves fade out), the single k-point (0.25, 0.25), Gaussian smearing of 0.02 eV and a dipole correction. Each gas is one molecule in a box, at the same cutoff. Structures were converged on r²SCAN+rVV10's own forces, to 0.03 eV/Å unless a doubt says otherwise, by our optimiser, in which a learned potential only chooses the next point. Each energy is then a single point with a search for lower electronic states, magnetic ones included. The values in HSE06-D3(BJ), rev-vdW-DF2 and RPBE are such single points on r²SCAN+rVV10's structures, and not those methods' own minima or saddles. RPBE has no dispersion term, so can put a state that dispersion binds, as it does a large adsorbed molecule, far too high.", "search": "Paths were searched with the potential PET-MAD (PET-MAD-S 1.6, learned from r²SCAN without spin), with D3(BJ) added. From 2 choices of reacting atoms it relaxed 112 poses with the bonds half made, tried to climb from 16 of them to saddles, and drove the bonds from 10 other starts, and found 26 paths, repeats included. 3 of the lowest paths were then tried in DFT. The record gives one that runs downhill from the gas if there is one, and otherwise the lowest, preferring those without side reactions. Each saddle has a negative curvature in DFT, and was followed down on both sides. A lower path, or another reaction altogether, may exist. Any barrier between the gas and the path's start wasn't searched for in DFT.", "clusters": "A value “on a cluster” is the slab's in HSE06-D3(BJ), plus the named method's less HSE06-D3(BJ)'s on C4H23AsGe9, which is cut from each structure around the reacting atoms, with H on its 12 cut bonds. A gas is its own cluster. Those runs are our DFT code's, all-electron and scalar-relativistic, with the functionals in x2c-TZVPPall with added diffuse functions, and with no counterpoise correction. Whatever the cluster leaves out, such as most of a molecule's binding by dispersion, stays the hybrid's. As a test of the cut, the change from r²SCAN+rVV10 to HSE06-D3(BJ) in the barrier differs by 0.06 eV between cluster and slab, or 6% of that value.", "zero_point_terms": "They are harmonic, from the vibrations of 10 atoms at and around the reacting bonds, with all the others held. Each is for r²SCAN+rVV10's own states, and needn't suit a method whose value is between others. None is given for a value whose free molecule isn't wholly among those atoms.", "warnings": "The optimiser's points go through the program's interface for dynamics, which can warn of a trajectory's energy whenever the search jumps to an unrelated structure. A real change of electronic state at a given structure shows against its single point, and is then listed as a doubt."}, "known_errors": ["This sort of step missed our check against measurements. Against 3 measured activation energies of hydrides' and HCl's sticking on Si(001) and Ge(001), with zero-point terms added and the lowest of our mechanisms for each, r²SCAN+rVV10 was off by 0.33 eV on average (98% of their mean size), and too low in each. On the same structures the error was 0.26 eV (77%) in HSE06-D3(BJ), 0.21 eV (62%) in rev-vdW-DF2, 0.19 eV (57%) in RPBE. An apparent activation energy of sticking is only a rough measure of the saddle's energy from the gas.", "In 94 random steps of this kind, a second search with two to four times the tries found a path more than 0.1 eV lower, or one with no barrier, in 6, where barriers averaged 1.0 eV. Six slower ones hadn't ended, and neither search can find a mechanism that wasn't among its routes.", "On our structures, mostly of non-metals, VASP's single points repeated 133 of r²SCAN+rVV10's barriers to 0.008 eV on average (1% of their mean size), and 159 reaction energies to 0.012 eV (1%). A finer k-mesh moved such values by under 0.01 eV on average (under 1%), and by 0.17 eV at most.", "Energies are electronic ones, extrapolated to no smearing, with no zero-point, thermal or entropy terms and no spin–orbit coupling. They hold for this slab and coverage, and the slab's size wasn't varied for this case."], "reacting_bonds": {"site_and_mechanism": "AsHC(CH₃)₃ goes to a surface Ge atom and H to the other", "bonds_to_form": ["As159–Ge11", "H173–Ge12"], "bonds_to_break": ["As159–H173"]}, "outcome": "One saddle was found on the path.", "values": [{"quantity": "barrier", "definition": "The energy of the saddle less that of the adsorbed complex. The path itself starts 0.26 eV above the latter, and no barrier between those two was calculated.", "eV": {"r²SCAN+rVV10": 0.95, "HSE06-D3(BJ)": 1.13, "rev-vdW-DF2": 1.01, "RPBE": 0.97, "ωB97M-V on a cluster": 1.42}, "agreement": "The slab's 3 methods with dispersion span 0.18 eV, or 19% of r²SCAN+rVV10's value.", "zero_point_term_to_add_eV": {"r²SCAN+rVV10": -0.1}}, {"quantity": "saddle's energy from the gas", "definition": "The energy of the saddle less that of the reactants apart. It's negative where the saddle lies below the gas's level.", "eV": {"r²SCAN+rVV10": -0.96, "HSE06-D3(BJ)": -0.99, "rev-vdW-DF2": -0.66, "RPBE": 0.22, "ωB97M-V on a cluster": -0.56}, "agreement": "The slab's 3 methods with dispersion agree on the sign, and span 0.33 eV, or 34% of r²SCAN+rVV10's value. RPBE, without dispersion, has the opposite sign to r²SCAN+rVV10."}, {"quantity": "reverse barrier", "definition": "The energy of the saddle less that of the path's end.", "eV": {"r²SCAN+rVV10": 1.04, "HSE06-D3(BJ)": 1.08, "rev-vdW-DF2": 0.88, "RPBE": 0.77, "ωB97M-V on a cluster": 1.44}, "agreement": "The slab's 3 methods with dispersion span 0.20 eV, or 19% of r²SCAN+rVV10's value.", "zero_point_term_to_add_eV": {"r²SCAN+rVV10": -0.07}}, {"quantity": "adsorption energy", "definition": "The energy of the adsorbed complex less that of the reactants apart. It's negative where the gas binds. In that state Ge11–As159 formed already, though none of the step's bonds has parted. Only places near the reacting sites were searched.", "eV": {"r²SCAN+rVV10": -1.91, "HSE06-D3(BJ)": -2.12, "rev-vdW-DF2": -1.67, "RPBE": -0.76, "ωB97M-V on a cluster": -1.99}, "agreement": "The slab's 3 methods with dispersion agree on the sign, and span 0.45 eV, or 24% of r²SCAN+rVV10's value. RPBE, without dispersion, has the same sign as r²SCAN+rVV10."}, {"quantity": "reaction energy", "definition": "The energy of the path's end less that of the reactants apart. It's negative where the step releases energy. The product is the minimum in which this path ends, and may not be the lowest.", "eV": {"r²SCAN+rVV10": -1.99, "HSE06-D3(BJ)": -2.07, "rev-vdW-DF2": -1.54, "RPBE": -0.56, "ωB97M-V on a cluster": -2.0}, "agreement": "The slab's 3 methods with dispersion agree on the sign, and span 0.53 eV, or 27% of r²SCAN+rVV10's value. RPBE, without dispersion, has the same sign as r²SCAN+rVV10."}, {"quantity": "reaction energy to the lowest product found", "definition": "The same equation's energy, to the lowest product of a separate search over sites and conformers, which a learned potential proposed and DFT relaxed. No path to that product was calculated. This case's series take this value. Its route or site, before it relaxed: AsHC(CH₃)₃ goes to a surface Ge atom and H to the other. In it Ge11 is bonded to H173, Ge23, Ge27 and Ge12; Ge12 is bonded to As159, Ge24, Ge28 and Ge11; As159 is bonded to H174, C160 and Ge12; H173 is bonded to Ge11.", "eV": {"r²SCAN+rVV10": -2.19, "HSE06-D3(BJ)": -2.32, "rev-vdW-DF2": -1.77, "RPBE": -0.83}, "agreement": "The slab's 3 methods with dispersion agree on the sign, and span 0.55 eV, or 25% of r²SCAN+rVV10's value. RPBE, without dispersion, has the same sign as r²SCAN+rVV10."}], "rate_constants": {"about": "log₁₀ of rates in s⁻¹ over one saddle at one site, by harmonic transition-state theory. Each takes its method's energies, and r²SCAN+rVV10's quantum vibrations of the atoms that the zero-point terms cover, with those under 50 cm⁻¹ raised to that. The spread is that of the methods with dispersion. It isn't the whole error, since tunnelling, other paths, anharmonic motion and the other atoms' entropy are left out. None is given where a barrier is too low for the theory, or from a molecule that the method binds by under 3kT. They haven't been checked against measurements, and aren't rates of growth or etching.", "tables": [{"of": "From the adsorbed complex over the saddle. The molecule can desorb instead, so this doesn't rank gases by how readily they react.", "rates": [{"celsius": 300, "log10_per_second": {"r²SCAN+rVV10": 5.1, "HSE06-D3(BJ)": 3.6, "rev-vdW-DF2": 4.6, "RPBE": 4.9, "ωB97M-V on a cluster": 1.0}, "spread_in_decades": 4.1}, {"celsius": 400, "log10_per_second": {"r²SCAN+rVV10": 6.3, "HSE06-D3(BJ)": 5.0, "rev-vdW-DF2": 5.9, "RPBE": 6.1, "ωB97M-V on a cluster": 2.7}, "spread_in_decades": 3.6}, {"celsius": 500, "log10_per_second": {"r²SCAN+rVV10": 7.1, "HSE06-D3(BJ)": 6.0, "rev-vdW-DF2": 6.8, "RPBE": 7.0, "ωB97M-V on a cluster": 4.1}, "spread_in_decades": 3.0}]}, {"of": "Backwards from the path's end over the saddle.", "rates": [{"celsius": 300, "log10_per_second": {"r²SCAN+rVV10": 4.4, "HSE06-D3(BJ)": 4.0, "rev-vdW-DF2": 5.7, "RPBE": 6.7, "ωB97M-V on a cluster": 0.8}, "spread_in_decades": 4.9}, {"celsius": 400, "log10_per_second": {"r²SCAN+rVV10": 5.7, "HSE06-D3(BJ)": 5.3, "rev-vdW-DF2": 6.8, "RPBE": 7.6, "ωB97M-V on a cluster": 2.6}, "spread_in_decades": 4.2}, {"celsius": 500, "log10_per_second": {"r²SCAN+rVV10": 6.6, "HSE06-D3(BJ)": 6.3, "rev-vdW-DF2": 7.6, "RPBE": 8.3, "ωB97M-V on a cluster": 4.0}, "spread_in_decades": 3.6}]}]}, "notes": ["HSE06-D3(BJ)'s values, and those on a cluster that build on them, are less sure, since the program warned of the saddle (dispersion reference change)."], "states": {"about": "All of these are r²SCAN+rVV10's, unless a key names another method. An atom's number is its place in the cell, and a bonded neighbour is any atom within about 1.3 times the sum of the covalent radii, which at a saddle can be a mere contact. Energies count from the surface before the step, with any arriving gas far away. An imaginary wavenumber is from DFT's curvature along a direction that the optimiser's model gave, so its size is a lower limit. Stiff vibrations are the harmonic ones above 1300 cm⁻¹, of the atoms around the reacting bonds alone. Bader's charges are left out where their basins were doubtful, and on a slab with covalent bonds between like atoms, where their signs can mislead. Löwdin's are on another scale, and are too positive by the electrons that their orbitals miss, as their mean shows. A slab's gap and edges are those of the whole thin slab at its k-points, surface states and underside included, so they aren't the material's own. Those points omit Γ, so they can overstate even the slab's gap, and serve only to compare states. Where a molecule has no bound empty level, its LUMO is a state of its box. The dipole is the whole cell's, and is positive where its positive end is on top.", "in_order": [{"state": "the surface before the step", "is": "a minimum", "bonded_neighbours_Å": {"Ge11": "Ge23 2.43, Ge27 2.44, Ge12 2.53", "Ge12": "Ge11 2.53, Ge28 2.53, Ge24 2.53"}, "loewdin_charges_e": {"Ge11": 0.26, "Ge12": 0.01, "mean of all atoms": 0.03}, "gap_eV": {"r²SCAN+rVV10": 1.1, "HSE06-D3(BJ)": 1.51}, "band_edges_from_the_vacuum_eV": {"r²SCAN+rVV10": {"highest_filled": -6.46, "lowest_empty": -5.36}, "HSE06-D3(BJ)": {"highest_filled": -6.7, "lowest_empty": -5.19}}, "dipole_e_Å": -1.9}, {"state": "the arriving gas", "is": "a molecule of AsC₄H₁₁", "lengths_Å": {"As159–H173": 1.52}, "stiff_vibrations_per_cm": [2159, 2173], "bonded_neighbours_Å": {"As159": "H174 1.52, H173 1.52, C160 2.01", "H173": "As159 1.52"}, "loewdin_charges_e": {"As159": 0.2, "H173": 0.0, "mean of all atoms": 0.03}, "homo_lumo_gap_eV": {"r²SCAN+rVV10": 5.76, "HSE06-D3(BJ)": 5.99}}, {"state": "the adsorbed complex", "is": "a minimum off the path, the lowest that was found with the gas whole, which may lie at another site", "energy_eV": -1.91, "lengths_Å": {"As159–H173": 1.5, "As159–Ge11": 2.49, "H170–Cl151": 2.81}, "stiff_vibrations_per_cm": [2254, 2282], "bonded_neighbours_Å": {"Ge11": "Ge23 2.47, Ge27 2.47, Ge12 2.60, As159 2.49", "Cl151": "Ge7 2.18", "As159": "H174 1.50, H173 1.50, C160 1.99, Ge11 2.49", "H170": "C169 1.09", "H173": "As159 1.50"}, "loewdin_charges_e": {"Ge11": 0.04, "Cl151": -0.24, "As159": 0.55, "H170": 0.2, "H173": 0.06, "mean of all atoms": 0.03}, "gap_eV": {"r²SCAN+rVV10": 1.68, "HSE06-D3(BJ)": 2.07}, "dipole_e_Å": -1.01}, {"state": "the path's start", "is": "a minimum", "energy_eV": -1.65, "lengths_Å": {"As159–Ge11": 2.52, "H173–Ge12": 3.39, "As159–H173": 1.5}}, {"state": "the saddle", "is": "a saddle", "energy_eV": -0.96, "lengths_Å": {"As159–Ge11": 2.47, "H173–Ge12": 1.91, "As159–H173": 1.74}, "angles_deg": {"H173–As159–Ge11": 81, "As159–H173–Ge12": 122}, "imaginary_wavenumber_per_cm": 667, "stiff_vibrations_per_cm": [2207], "bonded_neighbours_Å": {"Ge11": "Ge23 2.44, Ge27 2.44, Ge12 2.55, As159 2.47", "Ge12": "H173 1.91, Ge28 2.47, Ge24 2.48, Ge11 2.55", "As159": "H174 1.51, H173 1.74, C160 2.05, Ge11 2.47", "H173": "As159 1.74, Ge12 1.91"}, "loewdin_charges_e": {"Ge11": 0.03, "Ge12": -0.03, "As159": 0.34, "H173": 0.06, "mean of all atoms": 0.03}, "gap_eV": {"r²SCAN+rVV10": 1.57, "HSE06-D3(BJ)": 1.93}, "dipole_e_Å": -1.17}, {"state": "the path's end", "is": "a minimum", "energy_eV": -1.99, "lengths_Å": {"As159–Ge11": 2.45, "H173–Ge12": 1.53, "As159–H173": 3.22}, "stiff_vibrations_per_cm": [2086, 2136], "bonded_neighbours_Å": {"Ge11": "As159 2.45, Ge27 2.47, Ge23 2.49, Ge12 2.51", "Ge12": "H173 1.53, Ge28 2.43, Ge24 2.43, Ge11 2.51", "As159": "H174 1.53, C160 2.01, Ge11 2.45", "H173": "Ge12 1.53"}, "loewdin_charges_e": {"Ge11": 0.06, "Ge12": 0.12, "As159": 0.24, "H173": 0.01, "mean of all atoms": 0.03}, "gap_eV": {"r²SCAN+rVV10": 1.75, "HSE06-D3(BJ)": 2.15}, "dipole_e_Å": -1.48}]}, "structures": {"about": "Positions in Å of the reacting groups and the atoms that hold them, with the vacuum along +z. The slab is periodic in its plane, so two bonded atoms may be printed a cell apart. The minima and saddles are r²SCAN+rVV10's.", "the path's start": "Ge11 9.02 8.00 15.31; Ge12 11.58 8.00 15.78; Ge23 8.11 6.03 14.12; Ge24 11.90 6.16 14.10; Ge27 8.11 9.97 14.12; Ge28 11.90 9.84 14.11; As159 8.67 7.99 17.81; C160 7.20 8.01 19.17; C161 6.39 6.74 18.99; H162 5.54 6.76 19.67; H163 5.99 6.64 17.98; H164 6.99 5.85 19.21; C165 7.89 8.03 20.53; H166 7.11 8.06 21.30; H167 8.49 7.14 20.71; H168 8.51 8.92 20.67; C169 6.39 9.28 18.95; H170 5.54 9.28 19.63; H171 6.99 10.17 19.16; H172 6.00 9.36 17.94; H173 9.55 9.14 18.24; H174 9.54 6.84 18.25", "the saddle": "Ge11 8.87 7.99 15.31; Ge12 11.40 8.02 15.61; Ge23 8.09 6.01 14.11; Ge24 11.90 6.10 14.12; Ge27 8.09 9.98 14.12; Ge28 11.89 9.91 14.09; As159 9.05 7.93 17.77; C160 7.61 8.00 19.23; C161 6.74 6.77 19.03; H162 5.92 6.80 19.76; H163 6.29 6.73 18.04; H164 7.30 5.85 19.19; C165 8.38 7.94 20.54; H166 7.66 7.93 21.36; H167 8.99 7.03 20.62; H168 9.03 8.81 20.67; C169 6.83 9.29 19.09; H170 6.04 9.30 19.85; H171 7.47 10.16 19.26; H172 6.35 9.39 18.12; H173 10.71 8.27 17.37; H174 9.36 6.45 17.81", "the path's end": "Ge11 8.80 8.03 15.55; Ge12 11.31 8.00 15.34; Ge23 8.10 6.06 14.19; Ge24 11.91 6.03 14.05; Ge27 8.12 9.95 14.15; Ge28 11.91 9.97 14.05; As159 9.00 8.43 17.95; C160 7.28 8.10 18.94; C161 6.59 6.82 18.49; H162 5.67 6.68 19.07; H163 6.31 6.85 17.44; H164 7.23 5.95 18.65; C165 7.73 7.97 20.40; H166 6.85 7.85 21.03; H167 8.37 7.10 20.55; H168 8.26 8.86 20.74; C169 6.40 9.33 18.77; H170 5.48 9.20 19.34; H171 6.90 10.23 19.13; H172 6.12 9.49 17.73; H173 11.94 8.00 16.74; H174 9.55 7.01 18.12"}, "run_times": ["relaxations with the learned potential PET-MAD and D3(BJ) (158 atoms): 47 s on 8 vCPUs (AMD EPYC).", "r²SCAN+rVV10 relaxation in our DFT code, with the learned potential PET-MAD choosing the steps, 9 runs (158 to 174 atoms): 113 to 321 s each on 16 vCPUs (AMD EPYC, Intel Xeon).", "r²SCAN+rVV10 single point in our DFT code, with a search for lower electronic states, 12 runs (158 to 174 atoms): 208 to 1,070 s each on 16 vCPUs (AMD EPYC, AMD EPYC 9755, Intel Xeon, Intel Xeon 6975P-C).", "search for the step's paths with the learned potential PET-MAD and D3(BJ) (174 atoms): 2,110 s on 16 vCPUs (AMD EPYC).", "r²SCAN+rVV10 relaxation of a molecule in our DFT code, with the learned potential PET-MAD choosing the steps (16 atoms): 36 s on 8 vCPUs (AMD EPYC).", "r²SCAN+rVV10 single point of a molecule in our DFT code, with a search for lower electronic states (16 atoms): 24 s on 8 vCPUs (AMD EPYC).", "r²SCAN+rVV10 search for saddles and their ends in our DFT code, with the learned potential PET-MAD choosing the steps (174 atoms): 2,361 s on 16 vCPUs (AMD EPYC).", "search for the lowest product with the learned potential PET-MAD and D3(BJ) (174 atoms): 745 s on 16 vCPUs (AMD EPYC).", "rev-vdW-DF2 single point in our DFT code, with a search for lower electronic states, 2 runs (158 to 174 atoms): 143 to 224 s each on 16 vCPUs (AMD EPYC).", "RPBE single point in our DFT code, with a search for lower electronic states, 2 runs (158 to 174 atoms): 155 to 190 s each on 16 vCPUs (AMD EPYC).", "HSE06-D3(BJ) single point in our DFT code, with a search for lower electronic states (174 atoms): 47 s on one H100.", "ωB97M-V single point in our DFT code, with a search for lower electronic states (174 atoms): 148 s on one H100.", "rev-vdW-DF2 single point of a molecule in our DFT code, with a search for lower electronic states (16 atoms): 18 s on 8 vCPUs (AMD EPYC).", "RPBE single point of a molecule in our DFT code, with a search for lower electronic states (16 atoms): 15 s on 8 vCPUs (AMD EPYC).", "HSE06-D3(BJ) single point of a molecule in our DFT code, with a search for lower electronic states (16 atoms): 27 s on 8 vCPUs (AMD EPYC).", "HSE06-D3(BJ) single point in our DFT code, with a search for lower electronic states (158 atoms): 40 s on one H200.", "rev-vdW-DF2 single points on 3 structures in our DFT code, with a search for lower electronic states (174 atoms): 1,112 s on 16 vCPUs (Intel Xeon).", "RPBE single points on 3 structures in our DFT code, with a search for lower electronic states (174 atoms): 800 s on 16 vCPUs (AMD EPYC).", "HSE06-D3(BJ) single points on 3 structures in our DFT code, with a search for lower electronic states (174 atoms): 143 s on one H100.", "r²SCAN+rVV10 force constants by finite differences in our DFT code, 4 runs (158 to 174 atoms): 837 to 2,537 s each on 16 vCPUs (AMD EPYC, Intel Xeon).", "r²SCAN+rVV10 force constants by finite differences in our DFT code (16 atoms): 74 s on 8 vCPUs (AMD EPYC).", "single points of a molecule or a capped cluster in HSE06-D3(BJ), ωB97M-V, r²SCAN+rVV10, in a triple-zeta basis, in our DFT code, 2 runs (16 to 21 atoms): 13 to 35 s each on 8 vCPUs (AMD EPYC).", "single points of a molecule or a capped cluster in HSE06-D3(BJ), ωB97M-V, r²SCAN+rVV10, in a triple-zeta basis, in our DFT code, 3 runs (37 atoms): 64 to 84 s each on 16 vCPUs (AMD EPYC 9755, Intel Xeon)."]}